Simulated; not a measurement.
{"material": "amorphous Ge₄₅Ga₁₆Se₃₉", "nominal_atomic_percent": {"Ga": 16.0, "Ge": 45.0, "Se": 39.0}, "how_its_cells_were_made": "A learned potential (a NEP) cooled 6 melts of about 100 atoms (starting temperature 1200 K) at 0.7 K/ps, under 0.3 GPa, and another, PET-MAD, annealed them. VASP, in r²SCAN+rVV10 without spin, then relaxed each glass's atoms and volume at 0 K. The melts were cooled under a load, which was chosen to bring six trial glasses near their measured densities. So fast a quench leaves more disorder than a real glass has, and the composition may really crystallise or unmix.", "cell": "Number 6 of 6. One cell's values scatter about the glass's.", "atoms_in_the_cell": {"Ga": 16, "Ge": 45, "Se": 39}, "structure": {"method": "A learned potential's quench, last relaxed in r²SCAN+rVV10 by our DFT code.", "cubic_cell_side_angstrom": 13.547, "positions_angstrom": {"Ga": [[4.47, 6.85, 9.2], [8.09, 3.47, 0.63], [4.42, 4.91, 13.47], [1.63, 6.25, 1.02], [7.67, 7.33, 12.83], [11.94, 9.38, 7.71], [4.91, 0.91, 8.05], [4.04, 12.64, 11.14], [10.97, 9.0, 4.18], [11.02, 1.19, 12.67], [1.13, 3.29, 12.33], [4.84, 4.05, 6.09], [12.48, 12.76, 6.19], [0.87, 9.0, 2.44], [13.51, 11.81, 0.17], [11.25, 4.9, 12.91]], "Ge": [[1.18, 6.62, 6.71], [6.46, 12.83, 10.73], [8.26, 7.11, 7.57], [5.81, 0.26, 2.17], [2.46, 1.61, 4.81], [8.34, 3.63, 8.82], [12.15, 12.25, 3.75], [7.68, 1.01, 0.81], [11.21, 6.72, 4.87], [3.84, 1.49, 1.55], [6.69, 2.88, 4.98], [4.22, 3.83, 2.18], [12.71, 5.58, 3.26], [9.04, 5.93, 5.56], [2.15, 6.12, 10.16], [9.52, 1.64, 2.94], [4.95, 11.55, 2.05], [10.42, 1.55, 9.01], [9.72, 11.86, 2.85], [6.47, 0.44, 4.5], [6.01, 4.76, 9.27], [4.37, 0.33, 5.75], [12.01, 3.95, 1.51], [0.41, 1.21, 6.13], [13.36, 13.43, 1.98], [8.65, 3.63, 6.23], [2.67, 8.33, 7.95], [3.05, 3.98, 4.38], [7.85, 11.87, 4.69], [1.34, 5.71, 4.42], [5.76, 10.4, 0.05], [2.68, 11.29, 3.0], [13.32, 1.36, 11.69], [12.02, 8.36, 11.75], [11.62, 1.51, 1.58], [3.3, 11.01, 8.06], [12.0, 11.56, 10.48], [12.44, 4.25, 9.0], [4.11, 1.1, 12.69], [5.43, 9.05, 10.12], [7.7, 11.31, 12.35], [2.1, 0.22, 2.75], [10.36, 2.09, 5.31], [7.78, 9.27, 6.13], [9.4, 12.75, 0.38]], "Se": [[2.62, 7.35, 3.12], [3.5, 3.31, 11.69], [9.73, 3.23, 12.09], [3.95, 10.17, 11.8], [1.21, 4.59, 8.07], [6.75, 5.0, 12.63], [1.2, 3.85, 1.14], [10.2, 10.13, 6.2], [6.49, 1.37, 12.1], [10.73, 9.31, 9.79], [12.62, 3.03, 5.44], [6.18, 10.45, 3.76], [0.92, 12.79, 11.72], [7.75, 7.53, 4.31], [2.98, 13.37, 9.11], [13.5, 11.19, 7.69], [13.2, 5.06, 11.34], [12.33, 7.02, 7.06], [6.47, 4.21, 2.92], [4.19, 3.24, 8.29], [12.98, 7.28, 1.43], [6.27, 8.26, 0.94], [8.94, 5.97, 9.51], [5.77, 10.7, 8.44], [1.75, 10.24, 0.62], [13.03, 1.72, 9.24], [10.29, 0.15, 6.81], [7.71, 9.08, 11.04], [10.06, 13.35, 10.78], [9.64, 4.12, 2.44], [11.55, 10.63, 12.84], [9.85, 9.6, 2.2], [5.83, 6.27, 7.08], [1.08, 8.28, 9.76], [10.12, 7.07, 13.11], [3.13, 6.85, 12.85], [7.16, 0.39, 8.7], [13.22, 10.04, 4.24], [3.23, 11.78, 5.75]]}}, "density": {"method": "The volume that VASP's r²SCAN+rVV10 gave after the learned potential's quench.", "known_error": "It was about 4% under the measured density in 32 chalcogenide glasses and films.", "g_per_cm3": 4.98}, "thermal_conductivity": {"method": "Calculated by the harmonic theory of Allen and Feldman, in r²SCAN+rVV10 without spin, by our plane-wave PAW DFT code. That relaxed the cell's atoms again at its volume, to 0.003 eV/Å, and found its force constants by perturbation theory, at 420 eV and Γ. They were interpolated to 4×4×4 wavevectors. The long-ranged forces of the Born charges are left out in this cell, where the filled and empty levels at that k-point, which may be a defect's, lie within 0.5 eV, and the levels there are smeared by 0.05 eV. A mode's diffusivity sums its couplings to the others by the heat flux, and we gave that sum's delta function a Gaussian's standard deviation of 0.48 meV, which is four spacings of the lower half of the modes. The modes have Bose–Einstein statistics, and the structure is frozen at every temperature. Anharmonicity, the long free paths of sound waves, any electrons' heat and a film's interfaces are left out.", "known_error": "It usually reads low, and it failed its check on changes. For about 35 chalcogenide glasses and films at room temperature, it gave a median of about 0.75 of the measured value, and 0.6 to 1.15 for eight in ten. Most bulk selenides read about 0.7, as did Ge₂Sb₂Te₅, the best-measured film, while one laboratory's films and two Te-rich glasses mostly read high. It followed the changes among bulk Ge–Ga–Se glasses, but among like tellurides it did worse than assuming none. Other temperatures are unchecked, and many such glasses soften or crystallise below 600 K.", "at_300_k_w_per_m_k": 0.248, "along_x_y_and_z_at_300_k_w_per_m_k": [0.248, 0.258, 0.237], "by_temperature_w_per_m_k": {"100 K": 0.211, "150 K": 0.232, "200 K": 0.241, "250 K": 0.245, "300 K": 0.248, "400 K": 0.25, "500 K": 0.251, "600 K": 0.252}}, "run_times": ["r²SCAN+rVV10 relaxation, perturbation theory and Allen–Feldman sums in our DFT code (100 atoms): 2,694 s on 16 vCPUs (AMD EPYC)."]}